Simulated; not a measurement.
{"formula": "CoNi2B", "space_group": "Cmcm", "property": "plasma frequency and Fermi velocity", "method": {"name": "r²SCAN", "program": "The DFT code and BoltzTraP2 26.3.1", "known_error": "In our tests on 28 metals, its plasma frequencies missed the measured ones by 13% in the median and were mostly too high, most of all in the magnets Fe and FeSn, at 1.7 and 2.6 times the measured."}, "notes": ["BoltzTraP2 interpolated the bands from 452 irreducible k-points. The sums over the Fermi surface are at 300 K, without spin–orbit coupling. The plasma frequency is Drude's, unscreened. All electrons are taken to have one mean free path λ, which isn't calculated. Correlations that make electrons heavier are left out.", "These are the figures of the magnetic order that is given, and can change much with that order.", "The remaining notes are on the crystal's structure and ground state.", "r²SCAN puts the magnetic metals Cr, Fe and Co too low in energy beside many of their compounds, so one that has been made can seem unstable, most of all where that element is among its competing phases.", "r²SCAN can give a metal moments that are too large, or that the real one lacks, and can choose the wrong order."], "values": {"plasma_frequency_eV": 4.89, "rms_fermi_velocity_1e5_m_per_s": 3.52, "resistivity_times_mean_free_path_1e-16_ohm_m2": 8.6, "lowest_plasma_frequency_eV": 4.69, "highest_plasma_frequency_eV": 5.1, "resistivity_times_mean_free_path_along_best_axis_1e-16_ohm_m2": 7.77, "resistivity_times_mean_free_path_along_worst_axis_1e-16_ohm_m2": 9.24, "spin_polarisation_of_current_percent": 45}, "structure": {"cell": {"a": 2.788, "b": 8.111, "c": 6.545}, "sites": [["Co", "4c", 0, 0.0726, 0.25], ["Ni", "8f", 0, 0.3608, 0.0638], ["B", "4c", 0, 0.7616, 0.25]], "relaxed_in": "r²SCAN", "starting_structure": "a calculated one from the Alexandria database"}, "ground_state": {"method": "r²SCAN", "program": "dft", "energy_above_hull_meV_per_atom": 71, "magnetic_order": "ferromagnetic"}, "notes_on_the_results": {"notes": ["The plasma frequency is 5.10 eV along a, 4.87 along b and 4.69 along c, with a root mean square of 4.89.", "The resistivity times λ is 7.77 × 10⁻¹⁶ Ω m² along a, 8.93 along c and 9.24 along b, with a harmonic mean of 8.60.", "The mean plasma frequency is 4.16 eV for the majority spin and 2.56 eV for the minority spin, which add in squares. In these sums the two spins have 0.19 and 0.49 states per eV and atom, with root-mean-square velocities of 5.70 and 2.17 × 10⁵ m/s. With one relaxation time, the current's spin polarisation is 45%, in favour of the majority spin."]}, "run_times": {"this_property": ["r²SCAN single point with band energies, 3 runs (8 atoms, 1,200 k-points, spin-polarised): from 27 s (bands at 171 k-points) to 33 s (bands at 452 k-points) on 16 vCPUs (Intel Xeon), summing to 90 s.", "BoltzTraP2, band interpolation and Boltzmann transport, 2 runs (8 atoms, 13 bands): 14 s (452 irreducible k-points) and 19 s (171 irreducible k-points) on 4 vCPUs.", "Together these used 26 vCPU-minutes."]}}